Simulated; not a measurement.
{"formula": "Ca3Pt4Cd8", "space_group": "Fm-3m", "property": "plasma frequency and Fermi velocity", "method": {"name": "r²SCAN", "program": "The DFT code and BoltzTraP2 26.3.1", "known_error": "In our tests on 28 metals, its plasma frequencies missed the measured ones by 13% in the median and were mostly too high, most of all in the magnets Fe and FeSn, at 1.7 and 2.6 times the measured."}, "notes": ["BoltzTraP2 interpolated the bands from 4285 irreducible k-points. The sums over the Fermi surface are at 300 K, without spin–orbit coupling. The plasma frequency is Drude's, unscreened. All electrons are taken to have one mean free path λ, which isn't calculated. Correlations that make electrons heavier are left out."], "structure": {"cell": {"a": 13.548}, "sites": [["Ca", "24e", 0.212, 0, 0], ["Pt", "4a", 0, 0, 0], ["Pt", "4b", 0.5, 0.5, 0.5], ["Pt", "24d", 0, 0.25, 0.25], ["Cd", "32f", 0.1649, 0.1649, 0.1649], ["Cd", "32f", 0.3806, 0.3806, 0.3806]], "relaxed_in": "r²SCAN", "starting_structure": "a measured one from the Crystallography Open Database"}, "values": {"plasma_frequency_eV": 3.2, "rms_fermi_velocity_1e5_m_per_s": 4.12, "resistivity_times_mean_free_path_1e-16_ohm_m2": 22.1}, "ground_state": {"method": "r²SCAN", "program": "dft", "energy_above_hull_meV_per_atom": 9, "magnetic_order": "none"}, "notes_on_the_results": {"notes": ["On their own k-mesh, these sums have 0.48 states per eV and atom at the Fermi level."]}, "run_times": {"this_property": ["r²SCAN single point with band energies, 23 runs (30 atoms, 4×4×4 k-mesh): from 15 s (bands at 10 k-points) to 5.4 min (bands at 612 k-points) on 16 vCPUs, summing to 80 min.", "BoltzTraP2, band interpolation and Boltzmann transport, 7 runs (30 atoms): from 4 s (8 bands, 10 irreducible k-points) to 54 s (10 bands, 1,540 irreducible k-points) on 4 vCPUs (AMD EPYC), summing to 99 s.", "BoltzTraP2, band interpolation and Boltzmann transport (30 atoms, 10 bands, 4,285 irreducible k-points): 5.1 min on 32 vCPUs (AMD EPYC).", "Together these used 24 vCPU-hours."]}}